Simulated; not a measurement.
{"formula": "La2Co2Ge2C", "space_group": "C2/m", "property": "relaxed structure and formation energy", "method": {"name": "r²SCAN", "program": "dft", "known_error": "On magnetic metals in our tests, it missed measured formation enthalpies by 0.08 eV per atom and volumes by 2% on average. Its competing phases and elements may have used one too. Put on one zero, their energies agreed within 0.13 meV per atom in nine of ten, but about one magnetic run in fifty ended in another state."}, "notes": ["A learned potential took the relaxation's first steps, and DFT finished it. No distortion of lower symmetry was looked for, except any that an order of spins or orbitals brings, so the crystal may be unstable against one.", "The hull is built from a list of measured and predicted phases of these elements, in the same method. Most of those were relaxed by a learned potential and then loosely by DFT, which in a few left the potential's cell as it was.", "In our tests the cohesive energies of 22 transition metals missed by 0.4 eV per atom on average, and a compound carries its elements' errors in proportion.", "The states at the Fermi level are averaged over about 0.1 eV.", "Our list of phases has no other structure of this formula, so none was compared.", "r²SCAN puts the magnetic metals Cr, Fe and Co too low in energy beside many of their compounds, so one that has been made can seem unstable, most of all where that element is among its competing phases. In our tests, the formation energies of CoSb, Co₂P, Zr₂Co, HfCo₂, FeGe, FeSi and Cr₃Si lay about 0.1 to 0.2 eV per atom above measured ones, but those of Pt's alloys with Cr or Fe (CrPt₃, FePt, FePt₃ and Fe₃Pt) lay about as far below.", "r²SCAN can give a metal moments that are too large, or that the real one lacks, and can choose the wrong order."], "structure": {"cell": {"a": 11.177, "b": 4.077, "c": 7.172, "beta": 127.87}, "sites": [["La", "4i", 0.4433, 0, 0.6988], ["Co", "4i", 0.1819, 0, 0.0718], ["Ge", "4i", 0.1849, 0, 0.7424], ["C", "2a", 0, 0, 0]], "relaxed_in": "r²SCAN", "before_relaxation": {"source": "a calculated one from the Alexandria database", "space_group": "C2/m", "cell": {"a": 11.184, "b": 4.091, "c": 7.197, "beta": 128.39}, "sites": [["La", "4i", 0.4417, 0, 0.7002], ["Co", "4i", 0.1829, 0, 0.0712], ["Ge", "4i", 0.1807, 0, 0.7356], ["C", "2a", 0, 0, 0]]}}, "values": {"formation_energy_eV_per_atom": -0.567, "energy_above_hull_meV_per_atom": 0, "cohesive_energy_eV_per_atom": 5.24, "band_gap_eV": 0.0, "states_at_fermi_level_per_eV_per_atom": 0.48, "unenhanced_sommerfeld_coefficient_mJ_per_K2_per_mol_of_atoms": 1.14, "density_g_per_cm3": 7.12, "volume_Å3_per_atom": 18.43, "magnetic_order": "antiferromagnetic", "kind_of_order_is_decided_in_this_method": true, "net_moment_μB_per_formula_unit": 0.0, "dimensions_of_bonding": 3, "is_polar": false, "nearest_neighbours_Å": {"Co–C": 1.76, "Co–Ge": 2.38, "La–C": 2.75}, "neighbours": {"La": "2 C at 2.75 Å (96° apart), 6 Ge at 3.09 to 3.59 Å, 6 Co at 3.11 to 3.55 Å and 6 La at 3.68 to 4.08 Å", "Co": "1 C at 1.76 Å, 3 Ge (1 at 2.38 and 2 at 2.39 Å), 3 Co (2 at 3.08 and 1 at 3.53 Å) and 6 La at 3.11 to 3.55 Å", "Ge": "3 Co (1 at 2.38 and 2 at 2.39 Å) and 5 La (1 at 3.09, 2 at 3.24 and 2 at 3.26 Å) [1 more La at 3.59 Å]", "C": "2 Co at 1.76 Å (180° apart) and 4 La at 2.75 Å [CCo₂La₄ octahedron, angles 84 to 96°]"}, "shortest_distances_of_other_pairs_Å": {"Ge–Ge": 3.4}, "lowest_mixture_of_other_formulas": [{"formula": "LaCo2Ge2", "space_group": "I4/mmm", "share_of_atoms": 0.5, "formation_energy_eV_per_atom": -0.537, "structure_is_from": "the Materials Project"}, {"formula": "LaCoC2", "space_group": "Cc", "share_of_atoms": 0.286, "formation_energy_eV_per_atom": -0.307, "structure_is_from": "the Materials Project"}, {"formula": "La4Ge3", "space_group": "I-43d", "share_of_atoms": 0.2, "formation_energy_eV_per_atom": -0.974, "structure_is_by_analogy": true}, {"formula": "Co", "share_of_atoms": 0.014}], "energy_above_that_mixture_meV_per_atom": -16}, "notes_on_the_results": {"notes": ["The formation energy is relative to double hcp La, ferromagnetic fcc Co (lower in r²SCAN than its usual form), diamond Ge and graphite.", "The relaxed crystal is itself among the listed phases, one from Alexandria."]}, "run_times": {"relaxation_and_ground_state": ["The learned potential PET-OMat, first guess at the structure, which DFT may not use (7 atoms): 9 s on 4 vCPUs (AMD EPYC).", "r²SCAN single point, 8 runs (7 atoms): from 14 s (288 k-points, light settings) to 28 s (300 k-points, spin-polarised, light settings) on 4 vCPUs (AMD EPYC), summing to 2.9 min.", "r²SCAN single point, 16 runs (spin-polarised): from 12 s (14 atoms, 150 k-points, light settings) to 58 s (28 atoms, 180 k-points) on 16 vCPUs, summing to 5.8 min.", "r²SCAN relaxation, 3 runs (spin-polarised): from 28 s (7 atoms, 360 k-points, 7 steps) to 51 s (28 atoms, 72 k-points, 6 steps) on 16 vCPUs (AMD EPYC), summing to 2.0 min.", "r²SCAN single point (7 atoms, 288 k-points, spin-polarised, light settings): 2.2 min on 4 vCPUs (AMD EPYC).", "r²SCAN single point with band energies (14 atoms, 360 k-points, bands at 482 k-points, spin-polarised): 1.8 min on 16 vCPUs (AMD EPYC).", "Together these used 2.9 vCPU-hours."]}}